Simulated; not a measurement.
{"formula": "TiGe2O6", "space_group": "C2/c", "property": "electronic permittivity and Born charges", "method": {"name": "HSE06 perturbation theory, with the ions held, on the structure from r²SCAN", "program": "dft", "known_error": "In our tests of HSE06 on 19 crystals without moments, the electronic permittivity was typically 2% from the measured one, and at worst 35% too low."}, "notes": ["Those differ slightly, which adds to the error of any difference between the runs, and can by itself fail a check.", "The indices and the reflectance, at normal incidence, hold well below the gap and above the vibrations, and the polarisability is by Clausius and Mossotti's relation. A single permittivity is a mean over directions, and the single index and the reflectance follow from the mean electronic permittivity. The principal indices are listed lowest first, and the birefringence is their spread.", "Tensors have x along a and y in the plane of a and b, and a Born tensor is that of the atom at its site's listed position, with a row for each direction of the field. An element's sites are numbered in the structure's order.", "The structure's stability wasn't tested in HSE06.", "The remaining notes are on the crystal's structure and ground state.", "In a wide-gap oxide of Ti, V, Nb, Ta, Mo or W, the gap in r²SCAN is typically 0 to 15% below the measured edge of absorption, by our tests."], "caution": "Some of these results are doubtful; see the notes after them.", "structure": {"cell": {"a": 9.968, "b": 8.89, "c": 5.554, "beta": 109.84}, "sites": [["Ti", "4e", 0, 0.1019, 0.25], ["Ge", "8f", 0.2049, 0.4139, 0.2571], ["O", "8f", 0.1075, 0.0681, 0.6252], ["O", "8f", 0.1346, 0.4768, 0.9442], ["O", "8f", 0.1418, 0.23, 0.2448]], "relaxed_in": "r²SCAN", "starting_structure": "a calculated one from the Alexandria database"}, "values": {"electronic_permittivity": 3.48, "refractive_index": 1.87, "principal_refractive_indices": [1.822, 1.862, 1.911], "birefringence": 0.089, "reflectance_below_the_gap": 0.091, "electronic_polarisability_Å3_per_formula_unit": 12.5, "electronic_permittivity_tensor": [[3.61, 0, 0.11], [0, 3.47, 0], [0.11, 0, 3.36]], "born_charges_e": [{"site": "Ti", "mean": 5.0, "tensor": [[5.59, 0, 0.22], [0, 4.89, 0], [-0.05, 0, 4.51]]}, {"site": "Ge", "mean": 3.8, "tensor": [[3.78, 1.07, 0.05], [0.45, 3.85, -0.12], [0.17, 0.32, 3.77]]}, {"site": "O1", "mean": -2.23, "tensor": [[-2.44, -0.71, -0.43], [-0.63, -1.69, 0.69], [-0.25, 0.46, -2.56]]}, {"site": "O2", "mean": -1.8, "tensor": [[-1.49, -0.28, 0.39], [-0.27, -1.56, 0.76], [0.28, 0.71, -2.35]]}, {"site": "O3", "mean": -2.27, "tensor": [[-2.64, -1.7, -0.12], [-1.63, -3.05, -0.02], [-0.17, -0.22, -1.12]]}]}, "ground_state": {"method": "r²SCAN", "program": "dft", "energy_above_hull_meV_per_atom": 51, "magnetic_order": "none"}, "notes_on_the_results": {"notes": ["The field's k-mesh was a little too coarse. So HSE06's response is corrected by two thirds of the change that r²SCAN shows from that mesh to a converged one, since HSE06's electronic permittivity changed by about that share in our tests. Uncorrected, the mean electronic permittivity is 3.45."]}, "run_times": {"this_property": ["HSE06 single point (18 atoms, 12 k-points): 12 s on 16 vCPUs (AMD EPYC).", "HSE06 DFPT permittivity and Born charges with their ground state (18 atoms, 12 k-points): 4.5 min on 16 vCPUs (AMD EPYC).", "r²SCAN DFPT permittivity and Born charges with their ground state (18 atoms, 12 k-points): 36 s on 16 vCPUs (AMD EPYC).", "r²SCAN DFPT permittivity and Born charges with their ground state (18 atoms, 36 k-points, further k-points of its own for the field's response): 14 s on 16 vCPUs (AMD EPYC).", "Together these used 88 vCPU-minutes."]}}